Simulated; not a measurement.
{"formula": "SrO2", "space_group": "I4/mmm", "property": "relaxed structure and ground state", "method": {"name": "BEEF-vdW", "program": "VASP 6.6.1", "in_general": "The crystal is relaxed with density functional theory in VASP, a plane-wave PAW code, using BEEF-vdW, a nonlocal van der Waals functional that was trained on molecules, solids and surfaces, with spin. DFT starts from a learned potential's guess (PET-MAD or PET-OMat) where that lies near the starting structure, and from the starting structure too where the guess goes far. A few collinear magnetic orders are tried wherever a moment survives, and the relaxation keeps the starting symmetry unless such an order lowers it. All this is at 0 K, for perfectly ordered crystals, without zero-point energy, spin–orbit coupling or a Hubbard U. VASP gives the energies, forces and stresses, and our own optimiser moves the atoms and the cell, with the stress corrected for the finite cutoff."}, "structure": {"cell": {"a": 3.581, "c": 6.921}, "sites": [["Sr", "2a", 0, 0, 0], ["O", "4e", 0, 0, 0.3904]], "relaxed_in": "BEEF-vdW", "starting_structure": "a measured one from the Crystallography Open Database", "before_relaxation": {"space_group": "I4/mmm", "cell": {"a": 3.55, "c": 6.55}, "sites": [["Sr", "2a", 0, 0, 0], ["O", "4e", 0, 0, 0.397]]}}, "values": {"volume_Å3_per_atom": 14.79, "density_g_per_cm3": 4.48, "formation_energy_eV_per_atom": -1.952, "band_gap_eV": 3.06, "least_direct_gap_eV": 3.29, "magnetic_order": "none"}, "measured": ["Measured at an unlisted temperature: a = 3.550 Å and c = 6.550 Å (Zeitschrift für Kristallographie 92, 344, 1935; COD 1010114). Cells that old were often given in kX units, and so may be 0.2% too short. The relaxed volume is 7.5% larger. In the measured cell, the relaxed fractional coordinates put every atom within 0.05 Å of its measured place."], "notes_on_the_results": {"notes": ["Relaxed SrO₂: space group I4/mmm, 3 atoms in the primitive cell, 14.79 Å³ per atom, 4.48 g/cm³", "Neighbours: Sr has 10 O (8 at 2.64 and 2 at 2.70 Å). O has 1 O at 1.52 Å and 5 Sr (4 at 2.64 and 1 at 2.70 Å). The shortest Sr–Sr distance is 3.58 Å.", "Formation energy: −1.952 eV per atom, from fcc Sr (space group Fm-3m) and O₂ molecules.", "Magnetism: no moments survive from a start with parallel spins.", "Band gap (BEEF-vdW): 3.06 eV, indirect, from the zone-boundary point k = (0, 0, 1) to a point near k = (0, 0, 0.63). The least direct gap is 3.29 eV, at a point near k = (0, 0, 0.71). Here k is in the reciprocal axes of the conventional cell."]}, "run_times": {"this_calculation": ["VASP, BEEF-vdW single point, 2 runs (3 atoms): 15 s (5×5×5 k-mesh, spin-polarised, light settings) and 16 s (432 k-points) on 16 vCPUs.", "The learned potential PET-OMat, finite-difference Hessian to precondition DFT's relaxation (3 atoms): 12 s on 4 vCPUs (AMD EPYC).", "VASP, BEEF-vdW relaxation (3 atoms, 5×5×5 k-mesh, 3 steps): 41 s on 16 vCPUs (AMD EPYC).", "VASP, BEEF-vdW single point with band energies (3 atoms, 200 k-points, bands at 153 k-points): 34 s on 16 vCPUs (AMD EPYC).", "Together these used 29 vCPU-minutes."]}}